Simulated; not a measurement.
{"formula": "Tl3V5O14", "space_group": "P31m", "property": "Seebeck coefficient against doping and temperature", "of": {"carriers": "holes"}, "method": {"name": "Boltzmann equation at a constant relaxation time, on r²SCAN's bands with spin–orbit coupling", "program": "The DFT code and BoltzTraP2 26.3.1", "known_error": "In our only tests with gaps over 1 eV in r²SCAN, on three oxides and TiCoSb, whose gaps reach 2.2 eV, it fell short of all 14 measured coefficients, typically by a third."}, "notes": ["BoltzTraP2 interpolated the bands from 66 k-points that symmetry leaves distinct, and misses further points near the edges by about 1 meV.", "Each mass is that of one parabolic band with as many holes and the same conductivity or Seebeck coefficient.", "The values without an axis are for grains of all orientations side by side.", "While one sign of carrier conducts, the coefficient depends on how the relaxation time changes with energy, and not on its length. The second set of values has scattering in proportion to the density of states, which in doped crystals missed measurements by more, nearly always falling short, and sometimes had the wrong sign.", "The highest power factor is sought among the dopings of 10¹⁷ to 10²¹ per cm³ that give the coefficient the carriers' own sign, and leave the Fermi level within 0.5 eV of the gap.", "Doping only moves the Fermi level in the static crystal's bands, which is crude at 10²¹ per cm³. Phonon drag and polarons are left out, and whether the crystal can be so doped or so heated isn't calculated.", "The remaining notes are on the crystal's structure and ground state.", "In our tests on thirteen oxides of pentavalent V, the gap in r²SCAN was from 13% narrower than the measured one to 30% wider, and more often wider."], "structure": {"cell": {"a": 8.685, "c": 5.183}, "sites": [["Tl", "3c", 0.3889, 0, 0], ["V", "2b", "1/3", "2/3", 0.4713], ["V", "3c", 0.7719, 0, 0.4792], ["O", "2b", "1/3", "2/3", 0.7857], ["O", "3c", 0.1676, 0, 0.409], ["O", "3c", 0.7539, 0, 0.7856], ["O", "6d", 0.1688, 0.7072, 0.3558]], "relaxed_in": "r²SCAN", "starting_structure": "a measured one from the Crystallography Open Database"}, "values": {"net_doping_per_cm3": [1e+18, 1e+19, 1e+20, 1e+21], "seebeck_coefficient_microvolt_per_K": {"300 K": [704, 505, 306, 108], "600 K": [749, 551, 352, 150], "900 K": [774, 575, 376, 175]}, "seebeck_coefficient_with_scattering_by_density_of_states_microvolt_per_K": {"300 K": [692, 494, 297, 105], "600 K": [742, 544, 345, 143], "900 K": [764, 566, 367, 164]}, "seebeck_coefficient_by_axis_microvolt_per_K": {"a": {"300 K": [709, 511, 311, 106], "600 K": [741, 543, 343, 136], "900 K": [763, 565, 366, 163]}, "c": {"300 K": [701, 502, 304, 109], "600 K": [754, 555, 357, 157], "900 K": [779, 580, 382, 181]}}, "conductivity_over_relaxation_time_1e18_per_ohm_m_s": {"300 K": [0.012, 0.12, 1.2, 12], "600 K": [0.011, 0.11, 1.1, 10], "900 K": [0.0095, 0.095, 0.95, 8.8]}, "conductivity_over_relaxation_time_by_axis_1e18_per_ohm_m_s": {"a": {"300 K": [0.0061, 0.061, 0.61, 6.3], "600 K": [0.0056, 0.056, 0.55, 5.1], "900 K": [0.0046, 0.046, 0.46, 4.1]}, "c": {"300 K": [0.023, 0.23, 2.3, 23], "600 K": [0.022, 0.22, 2.2, 21], "900 K": [0.019, 0.19, 1.9, 18]}}, "fermi_level_below_the_valence_band_top_eV": {"300 K": [-0.16, -0.1, -0.03, 0.05], "600 K": [-0.35, -0.23, -0.11, 0.03], "900 K": [-0.56, -0.38, -0.2, 0.0]}, "conductivity_mass_in_electron_masses": {"300 K": [2.4, 2.4, 2.4, 2.4], "600 K": [2.6, 2.6, 2.6, 2.7], "900 K": [3.0, 3.0, 3.0, 3.2]}, "seebeck_mass_in_electron_masses": {"300 K": [5.1, 5.1, 5.0, 4.0], "600 K": [3.6, 3.6, 3.6, 3.0], "900 K": [2.9, 2.9, 2.9, 2.6]}, "highest_power_factor_over_relaxation_time_1e10_W_per_m_K2_s": {"300 K": 17, "600 K": 24, "900 K": 27}, "doping_at_that_power_factor_per_cm3": {"300 K": 5e+20, "600 K": 7e+20, "900 K": 8e+20}, "seebeck_coefficient_at_that_power_factor_microvolt_per_K": {"300 K": 174, "600 K": 188, "900 K": 192}, "gap_of_these_bands_eV": 2.07}, "ground_state": {"method": "r²SCAN", "program": "dft", "energy_above_hull_meV_per_atom": 0, "magnetic_order": "none"}, "notes_on_the_results": {"notes": ["The bands have a gap of 2.07 eV, against a gap of 2.09 eV without spin–orbit coupling.", "Within 0.3 eV of their top, the valence bands have maxima at Γ (one valley, shared by 2 bands)."]}, "run_times": {"this_property": ["r²SCAN+SOC single point with band energies, 2 runs (22 atoms, 45 k-points): 43 s (bands at 26 k-points) and 78 s (bands at 76 k-points) on 16 vCPUs.", "BoltzTraP2, band interpolation and Boltzmann transport (22 atoms, 30 bands, 66 irreducible k-points): 7 s on 4 vCPUs (Intel Xeon).", "BoltzTraP2, band interpolation and search for valleys (22 atoms, 30 bands, 66 irreducible k-points): 2 s on 4 vCPUs (Intel Xeon).", "Together these used 33 vCPU-minutes."]}}